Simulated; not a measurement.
{"formula": "Ca2YSbO6", "space_group": "R-3", "property": "surface energy and band edges", "of": {"face": "(1 0 -1 1)", "terminations": ["CaO, with O at 0.42 Å beneath it as cut", "O, with Y at 0.78 Å beneath it as cut"]}, "method": {"name": "r²SCAN on a slab", "program": "dft"}, "notes": ["The cut breaks 7.0 Ca–O (2.33 to 2.59 Å), 7.0 Y–O (2.24 Å) and 3.5 Sb–O (1.99 Å) bonds per nm², besides 10.5 Ca–O (3.25 Å) contacts, for the two new faces together.", "The slab's two sides differ, so its energy and stress are their means, and any pair of numbers is in the order of the terminations.", "The slab is bare and stoichiometric. A learned potential (PET-OMat) chose its cut.", "The values leave out spin–orbit coupling.", "The remaining notes are on the crystal's structure and ground state.", "The gap in r²SCAN is typically 20 to 30% too narrow, by our tests."], "caution": "Some of these results are doubtful; see the notes after them.", "values": {"mean_surface_energy_J_per_m2": null, "ionisation_energy_eV": null, "electron_affinity_eV": null}, "structure": {"cell": {"a": 5.765, "c": 13.951}, "sites": [["Ca", "6c", 0, 0, 0.2703], ["Y", "3a", 0, 0, 0], ["Sb", "3b", 0, 0, 0.5], ["O", "18f", 0.0331, 0.416, 0.2506]], "relaxed_in": "r²SCAN", "starting_structure": "a calculated one, made by putting other elements into a structure from the Materials Project or the Crystallography Open Database and relaxing it with the learned potential PET-OMat", "slab": {"atoms": 50, "thickness_A": 23.5, "surface_cell": {"a": 5.72, "b": 5.72, "gamma": 119.5}}}, "ground_state": {"method": "r²SCAN", "program": "dft", "energy_above_hull_meV_per_atom": 26, "magnetic_order": "none"}, "notes_on_the_results": {"notes": ["As cut, the slab has an electric field inside, from a polar cut or from charge that passes between its sides, and it wasn't relaxed. Another termination of this face needn't have one. Such a field tilts a slab's levels, and makes its energy depend on its thickness. So its figures are unreliable, and none is given as a value.", "The remaining notes are on the crystal's structure and ground state.", "The crystal lies 26 meV per atom above another structure of this formula, one from our own calculations in space group P2_1/c."], "on_the_method": {"known_error": "None applies, since it gives no value."}}, "run_times": {"this_property": ["The learned potential PET-OMat, first guess at the structure, which DFT may not use (10 atoms): 7 s on 4 vCPUs (AMD EPYC).", "The learned potential PET-OMat, screening and relaxations of candidate slabs, 3 runs (at most 128 atoms): from 93 s (1 face) to 10 min (14 faces) on 16 vCPUs (Intel Xeon), summing to 14 min.", "r²SCAN relaxation in a fixed cell, 2 runs (cell with vacuum): 3 s (40 atoms, 6 k-points, 5 steps) and 4 s (30 atoms, 9 k-points, 6 steps) on one H100 GPU.", "r²SCAN single point (40 atoms, 12 k-points, cell with vacuum): 16 s on 16 vCPUs (AMD EPYC).", "r²SCAN single point, 3 runs: from 7 s (10 atoms, 96 k-points) to 28 s (30 atoms, 16 k-points, cell with vacuum) on 4 vCPUs (AMD EPYC), summing to 44 s.", "r²SCAN relaxation in a fixed cell, 4 runs (cell with vacuum): from 48 s (50 atoms, 9 k-points, 6 steps) to 2.6 min (100 atoms, 6 k-points, 14 steps) on 16 vCPUs (Intel Xeon), summing to 5.8 min.", "r²SCAN single point, 10 runs: from 16 s (40 atoms, 6 k-points, cell with vacuum) to 4.7 min (50 atoms, 100 k-points, cell with vacuum) on 16 vCPUs (Intel Xeon), summing to 11 min.", "r²SCAN single point, 2 runs: 12 s (10 atoms, 96 k-points) and 47 s (30 atoms, 9 k-points, cell with vacuum) on 4 vCPUs (Intel Xeon).", "r²SCAN single point with band energies, 3 runs (cell with vacuum): from 1.7 min (60 atoms, 12 k-points, bands at 29 k-points) to 3.6 min (100 atoms, 12 k-points, bands at 22 k-points) on 16 vCPUs (Intel Xeon), summing to 8.2 min.", "r²SCAN single point with band energies, 2 runs (10 atoms, bands at 1 k-point): 7 s (50 k-points) and 7 s (4×4×4 k-mesh) on 4 vCPUs (Intel Xeon).", "HSE06 single point with band energies (10 atoms, 50 k-points, bands at 3 k-points): 9 s on 16 vCPUs (AMD EPYC).", "HSE06 single point, 2 runs (cell with vacuum): 68 s (30 atoms, 9 k-points) and 77 s (40 atoms, 6 k-points) on 16 vCPUs (Intel Xeon).", "Together these used 11 vCPU-hours and 7 s of an H100.", "These runs were for 4 cuts of its faces together."]}}